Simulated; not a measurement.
{"formula": "Tl2CdSnS4", "space_group": "I-42m", "property": "phonon spectrum", "method": {"name": "harmonic phonons by finite displacements in r²SCAN+rVV10", "program": "The DFT code for the forces and phonopy 4.13 for the dynamical matrices, with our own scripts for the force constants, their interpolation and the sums", "known_error": "In our tests of r²SCAN on insulators without moments, the highest optical frequency at Γ, without any longitudinal shift, was typically 1.3% from the measured one (91 crystals) and the entropy at 298 K 1.2% (62), with nine in ten within about 6 and 4%, but one soft polar mode was 30% too low. Those tests had phonopy's usual interpolation, and not this one, which hasn't been tested against measurement. It's least sure for the softest sound waves, which it can make too stiff or too soft, and so for the displacements, above all in layers, chains or molecules."}, "notes": ["The force constants are from frozen waves at 4 distinct wavevectors, on a superlattice that is at least 12 Å across. One further wave was calculated apart, and the interpolation doesn't use it.", "The LO–TO splitting is from Born charges and ε∞ found by perturbation theory with r²SCAN.", "The optical frequencies at Γ are without the shift of the longitudinal modes.", "The sums over the modes are given whether or not the crystal survives to each temperature, and leave out anharmonicity and thermal expansion.", "An instability between the calculated wavevectors could be missed, as could a weak one to a uniform strain.", "The Debye temperature is that of a Debye spectrum with the same mean frequency, and can lie far from the usual one, which rests on the sound waves.", "Wavevectors q are in the reciprocal axes of the conventional cell.", "The vibrations are calculated without spin–orbit coupling, which can shift them with such heavy atoms.", "The remaining notes are on the crystal's structure and ground state.", "Without spin–orbit coupling, a narrow gap in r²SCAN+rVV10 of a compound of Sb, Te, Hg or Tl can be too wide as well as too narrow.", "With spin–orbit coupling a gap in r²SCAN+rVV10 is usually too narrow, so it needn't be nearer the real one than the gap without."], "structure": {"cell": {"a": 7.781, "c": 6.697}, "sites": [["Tl", "4c", 0, 0.5, 0], ["Cd", "2a", 0, 0, 0], ["Sn", "2b", 0, 0, 0.5], ["S", "8i", 0.1687, 0.1687, 0.2688]], "relaxed_in": "r²SCAN+rVV10", "starting_structure": "a calculated one, made by putting other elements into a structure from the Materials Project or the Crystallography Open Database and relaxing it with the learned potential PET-OMat"}, "values": {"has_imaginary_modes": false, "highest_frequency_cm-1": 366, "optical_frequencies_at_gamma_cm-1": [23, 24, 24, 55, 55, 58, 70, 70, 113, 148, 148, 149, 156, 201, 201, 228, 244, 323, 323, 326, 352], "highest_longitudinal_frequency_at_gamma_cm-1": 366, "frequencies_at_zone_boundary_cm-1": {"q = (1/2, 1/2, 0)": [14, 28, 30, 40, 43, 52, 52, 64, 66, 75, 75, 125, 137, 153, 159, 167, 212, 216, 233, 241, 322, 326, 340, 349], "q = (0, 0, 1)": [15, 16, 16, 31, 31, 55, 61, 61, 75, 82, 82, 120, 156, 156, 157, 174, 206, 206, 240, 252, 327, 327, 329, 342], "q = (1/2, 0, 1/2)": [21, 28, 34, 44, 48, 55, 58, 63, 72, 78, 105, 109, 128, 144, 146, 152, 207, 216, 247, 253, 325, 326, 331, 348]}, "dispersion_cm-1": {"(ζ, 0, 0)": {"ζ = 0": [0, 0, 0, 23, 24, 24, 55, 57, 58, 70, 82, 113, 148, 149, 156, 175, 201, 216, 228, 244, 323, 326, 341, 352], "ζ = 1/4*": [9, 14, 24, 26, 31, 32, 56, 57, 62, 72, 78, 117, 145, 152, 154, 174, 203, 217, 229, 244, 324, 326, 339, 351], "ζ = 1/2*": [11, 19, 27, 29, 44, 50, 54, 59, 70, 74, 77, 122, 145, 152, 154, 172, 205, 216, 234, 245, 325, 327, 335, 348], "ζ = 3/4*": [13, 18, 23, 30, 39, 52, 61, 61, 74, 79, 81, 121, 152, 155, 157, 172, 206, 210, 238, 250, 327, 327, 331, 344], "ζ = 1": [15, 16, 16, 31, 31, 55, 61, 61, 75, 82, 82, 120, 156, 156, 157, 174, 206, 206, 240, 252, 327, 327, 329, 342]}, "(ζ, ζ, 0)": {"ζ = 0": [0, 0, 0, 23, 24, 24, 55, 57, 58, 70, 82, 113, 148, 149, 156, 175, 201, 216, 228, 244, 323, 326, 341, 352], "ζ = 1/8*": [8, 13, 20, 25, 25, 27, 56, 56, 60, 70, 81, 115, 145, 150, 158, 174, 203, 215, 229, 244, 323, 326, 341, 352], "ζ = 1/4*": [12, 23, 26, 29, 35, 40, 56, 56, 64, 72, 79, 120, 139, 151, 160, 171, 206, 214, 231, 243, 322, 326, 340, 351], "ζ = 3/8*": [13, 27, 29, 36, 41, 50, 54, 60, 66, 74, 77, 124, 136, 152, 160, 168, 210, 215, 233, 242, 322, 326, 340, 349], "ζ = 1/2": [14, 28, 30, 40, 43, 52, 52, 64, 66, 75, 75, 125, 137, 153, 159, 167, 212, 216, 233, 241, 322, 326, 340, 349]}, "(0, 0, ζ)": {"ζ = 0": [0, 0, 0, 24, 24, 44, 55, 55, 58, 70, 70, 113, 148, 148, 150, 156, 201, 201, 244, 278, 323, 323, 326, 366], "ζ = 1/4*": [10, 10, 28, 28, 39, 56, 56, 59, 66, 74, 74, 116, 136, 146, 146, 155, 203, 203, 246, 274, 323, 323, 326, 363], "ζ = 1/2": [15, 15, 31, 31, 53, 59, 59, 59, 79, 79, 104, 112, 126, 146, 146, 156, 205, 205, 247, 264, 324, 324, 327, 355], "ζ = 3/4*": [13, 13, 33, 33, 33, 60, 60, 69, 74, 82, 82, 124, 144, 152, 152, 165, 206, 206, 242, 255, 326, 326, 328, 346], "ζ = 1": [15, 16, 16, 31, 31, 55, 61, 61, 75, 82, 82, 120, 156, 156, 157, 174, 206, 206, 240, 252, 327, 327, 329, 342]}}, "density_of_states": {"bin_width_cm-1": 20, "percent_of_modes": [3, 13, 13, 14, 2, 1, 6, 11, 2, 0, 8, 2, 6, 0, 0, 0, 12, 4, 0]}, "mean_frequency_cm-1": 147, "mean_frequency_by_element_cm-1": {"Tl": 43, "Cd": 94, "Sn": 143, "S": 213}, "debye_temperature_of_the_mean_frequency_K": 281, "widest_gap_cm-1": 44, "branch_groups": [{"branches": 16, "range_cm-1": [0, 175], "kinetic_energy_percent": {"Tl": 37, "S": 32, "Cd": 16, "Sn": 14}}, {"branches": 2, "range_cm-1": [201, 218], "kinetic_energy_percent": {"S": 88, "Cd": 11}}, {"branches": 2, "range_cm-1": [228, 278], "kinetic_energy_percent": {"S": 86}}, {"branches": 4, "range_cm-1": [322, 366], "kinetic_energy_percent": {"S": 83, "Sn": 16}}], "zero_point_energy_meV_per_atom": 27.3, "vibrational_free_energy_meV_per_atom": {"50 K": 25, "100 K": 17, "200 K": -11, "298 K": -50, "600 K": -213, "1000 K": -488}, "vibrational_entropy_J_per_K_mol_atoms": {"50 K": 10.0, "100 K": 19.8, "200 K": 33.5, "298 K": 42.6, "600 K": 59.5, "1000 K": 72.1}, "isochoric_heat_capacity_J_per_K_mol_atoms": {"50 K": 11.3, "100 K": 17.2, "200 K": 22.0, "298 K": 23.5, "600 K": 24.6, "1000 K": 24.8}, "isochoric_specific_heat_at_298_K_J_per_g_K": 0.245, "mean_on_site_force_constant_N_per_m": {"Tl": 28, "Cd": 88, "Sn": 227, "S": 101}, "rms_displacement_along_one_axis_at_298_K_Å": {"Tl": 0.2, "Cd": 0.169, "Sn": 0.12, "S": 0.13}, "rms_displacement_along_one_axis_at_0_K_Å": {"Tl": 0.05, "Cd": 0.05, "Sn": 0.041, "S": 0.058}, "rms_displacement_by_axis_at_298_K_Å": {"Tl": {"c": 0.185, "perpendicular to c": 0.206}, "Cd": {"c": 0.103, "perpendicular to c": 0.193}, "Sn": {"c": 0.099, "perpendicular to c": 0.129}, "S": {"c": 0.128, "perpendicular to c": 0.132}}}, "ground_state": {"method": "r²SCAN+rVV10", "program": "dft", "energy_above_hull_meV_per_atom": 7, "magnetic_order": "none"}, "notes_on_the_results": {"notes": ["For the interpolation, each force constant, apart from the dipoles' part, which is summed by Ewald's method, is shared among its pair's periodic images, with weights that fall as the seventh power of their distance, and the shares are then adjusted to meet Born and Huang's conditions of rotational invariance and zero stress. That leaves the modes at the superlattice's own wavevectors as they were calculated.", "Calculated apart, the lowest mode is 15 cm⁻¹ at q = (0, 0, 1/2), where the interpolation gives 11.", "The zone's boundary is listed only where a wave doubles the cell. The softest mode there has 99% of its kinetic energy on Tl, and moves the atoms mostly along c. Tl moves furthest.", "The dispersion's lines are in the reciprocal axes of the conventional cell, and run from Γ up to the wave that doubles the primitive cell. A point with * is interpolated, which is least sure for the lowest branches, and can make a real mode imaginary, or an imaginary one real. At ζ = 0 the longitudinal modes have their shift for that direction."]}, "run_times": {"this_property": ["r²SCAN+rVV10 single point, 12 runs (8 atoms): from 10 s (144 k-points) to 43 s (128 k-points) on 4 vCPUs, summing to 6.4 min.", "r²SCAN+rVV10 single point, 29 runs: from 8 s (16 atoms, 64 k-points) to 35 s (32 atoms, 36 k-points) on 16 vCPUs, summing to 6.1 min.", "r²SCAN DFPT permittivity and Born charges with their ground state (8 atoms, 5×5×5 k-mesh, further k-points of its own for the field's response): 13 s on 16 vCPUs (AMD EPYC).", "phonopy, phonon spectrum and thermal properties from given force constants (8 atoms): 2 s on 4 vCPUs (AMD EPYC).", "phonopy, phonon spectrum and thermal properties from given force constants (8 atoms): 5 s on 1 vCPU (Intel Xeon).", "phonopy, phonon density of states from given force constants (8 atoms): 1 s on 1 vCPU (Intel Xeon).", "phonopy, phonon dispersion from given force constants (8 atoms): 1 s on 1 vCPU (Intel Xeon).", "Together these used 2.1 vCPU-hours."]}}